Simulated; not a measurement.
{"formula": "Ba3Mg2Zn4", "space_group": "C2/m", "property": "orbital make-up of the electronic states", "method": {"name": "r²SCAN, with Löwdin's projections of the states", "program": "our DFT code", "known_error": "In our tests on 61 crystals, our DFT code and VASP agreed within 0.05 eV on a centre and 1 point on a share nine times in ten, but another choice of orbitals often changes a share by 10 to 60% of itself, and typically moves a centre by 0.1 eV, or by 0.3 for an early metal's d and 0.7 for a metal's p."}, "notes": ["Our DFT code projects the states on free atoms' orbitals, made orthogonal by Löwdin's method, and our own script averages over energy, so counts and shares are approximate.", "A shell's centre is the mean energy of the middle 80% of its filled states, over all its element's atoms, and its marks are the means around their 10% and 90% points. Its count includes its share of the bonds, so a formally empty shell has one too.", "In our tests against measurement (in arXiv:1505.05245 and arXiv:2007.11150), r²SCAN put the d states of Zn and Cd 1.6 to 3.2 eV too high.", "Energies are from the Fermi level, and states are counted down to −17 eV. A shell may have gaps between its marks, so its centre is a mean and needn't be a level. Weight in a distant band can pull a mark far out, and the centre too.", "Densities of states are of both spins, and are converged to about 5%, except beside narrow peaks and in dips. Those at the Fermi level are averaged over about 0.1 eV, so beside a steep edge they take in its tail.", "The empty d shell of Ba is projected on for the shares, and not for the counts.", "The d shell of Ba is wide enough to take in part of the neighbours' states, so its weight at the Fermi level can be too high.", "These states are calculated without spin–orbit coupling, which would split Ba 5p."], "caution": "Some of these results are doubtful; see the notes after them.", "values": {"filled_shells": {"Ba 5p": {"electrons_per_atom": 6.0, "centre_eV": -14.11, "lower_mark_eV": -14.5, "upper_mark_eV": -13.8}, "Zn 3d": {"electrons_per_atom": 10.0, "centre_eV": -7.32, "lower_mark_eV": -7.5, "upper_mark_eV": -7.2}}, "states_at_the_fermi_level_per_eV_per_atom": 0.68, "mean_states_per_eV_per_atom_in_ranges_from_the_fermi_level": {"−1.5 to 0 eV": 0.54, "−0.3 to 0 eV": 0.65, "0 to 0.3 eV": 0.8, "0 to 1.5 eV": 0.75}, "shares_at_the_fermi_level_percent": {"Ba 5d": 51, "the rest": 48}, "states_at_the_fermi_level_per_eV_per_atom_of_its_element": {"Ba 5d": 1.04, "Zn 3d": 0.004}}, "structure": {"cell": {"a": 13.544, "b": 4.68, "c": 9.389, "beta": 112.55}, "sites": [["Ba", "2a", 0, 0, 0], ["Ba", "4i", 0.383, 0, 0.306], ["Mg", "4i", 0.3156, 0, 0.6502], ["Zn", "4i", 0.0973, 0, 0.42], ["Zn", "4i", 0.2654, 0, 0.9378]], "relaxed_in": "r²SCAN", "starting_structure": "a calculated one from the Alexandria database"}, "ground_state": {"method": "r²SCAN", "program": "our DFT code", "energy_above_hull_meV_per_atom": 57, "magnetic_order": "none"}, "notes_on_the_results": {"notes": ["Within 1.5 eV of the Fermi level the density of states, per eV and atom and averaged over about 0.1 eV, is highest (0.91) at +0.60 eV. Within 1.5 eV of the Fermi level it is lowest (0.29) at −1.25 eV.", "The rest of the states lies in shells that aren't named, such as most elements' outer s, or in no orbital, as between the atoms. At the Fermi level it is so large that the named shells are a poor description. Most metals' empty p shells aren't projected on, so their neighbours' counts and shares take in part of that weight.", "The remaining notes are on the crystal's structure and ground state.", "Another structure of this formula, one from Alexandria in space group C2/m too but with its atoms arranged differently, lies 28 meV per atom below the crystal."]}, "run_times": {"this_property": ["Our DFT code, r²SCAN single point with density of states, 2 runs (9 atoms, 256 k-points, 1,800-point k-mesh for the density of states): 65 to 67 s each on 16 vCPUs (Intel Xeon).", "Of these, the runs added for the analysis of the shells (methods run: r²SCAN) used 17 vCPU-minutes.", "Of these, the runs added for the analysis of the Fermi level (methods run: r²SCAN) used 18 vCPU-minutes.", "A calculation may also rest on runs that weren't added for it."]}}